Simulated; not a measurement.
{"formula": "ZrMn6Ga6", "space_group": "Imm2", "property": "Bader charges", "method": {"name": "r²SCAN, with Bader's analysis of the density", "program": "our DFT code", "known_error": "In our tests on over 100 crystals, our DFT code's and VASP's mean charges of an element differed by 0.01 e in the median, and by about 0.3 e at most, in perchlorates, where our DFT code's match a calculation with all the electrons."}, "notes": ["Sites are numbered by element in the order of the structure's list, and are given only where an element's atoms differ by 0.05 e or more.", "A Bader charge is not an oxidation state: in a salt it's usually smaller, and in an alloy it also counts how the atoms share the space.", "Our own script averages the atoms' charges, and gives any maximum of the density on a bond between two like atoms of a non-metal or metalloid to those atoms.", "Electrons between the atoms, as in an electride, count as an atom's unless the density has a maximum there.", "The remaining notes are on the crystal's structure and ground state.", "r²SCAN can give a metal moments that are too large, or that the real one lacks, and can choose the wrong order.", "r²SCAN's large moments on Mn made several metals' volumes over 5% too large in our tests."], "values": {"mean_charges_e": {"Zr": 1.5, "Mn": 0.15, "Ga": -0.4}, "charges_of_unlike_sites_e": {"Ga1": -0.33, "Ga2": -0.56, "Ga3": -0.3}, "mean_basin_volumes_Å3": {"Zr": 15.6, "Mn": 13.1, "Ga": 17.1}}, "structure": {"cell": {"a": 8.488, "b": 8.919, "c": 5.186}, "sites": [["Zr", "2a", 0, 0, 0], ["Mn", "4c", 0.2468, 0, 0.4933], ["Mn", "8e", 0.2453, 0.2535, 0.228], ["Ga", "4c", 0.3412, 0, 0.0095], ["Ga", "4d", 0, 0.1648, 0.4872], ["Ga", "4d", 0, 0.3437, 0.9578]], "relaxed_in": "r²SCAN", "starting_structure": "a calculated one from the Open Quantum Materials Database"}, "ground_state": {"method": "r²SCAN", "program": "our DFT code", "energy_above_hull_meV_per_atom": 43, "magnetic_order": "antiferromagnetic"}, "notes_on_the_results": {"notes": ["The remaining notes are on the crystal's structure and ground state.", "The crystal's relaxation began in space group Immm with 13 atoms in the primitive cell, and didn't keep that symmetry."]}, "run_times": {"this_property": ["Our DFT code, r²SCAN single point with Bader charges (26 atoms, 224 k-points, spin-polarised): 2.1 min on 16 vCPUs (AMD EPYC)."]}}